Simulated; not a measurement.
{"formula": "ZnSnSbAs", "space_group": "Cc", "property": "point defect", "of": {"defect": "Li on Zn's site"}, "method": {"name": "HSE06 supercell at one k-point, with the atoms held where r²SCAN+rVV10 left them after a search in PBEsol, and corrected for its size", "program": "VASP 6.6.1, with our DFT code for the band gap and the permittivities, and pydefect 0.10.1 for the correction"}, "notes": ["Charges from +1 to −1 were calculated, in a supercell of 48 atoms whose images lie 11.3 Å apart. There, at one mean-value k-point, away from Γ, VASP relaxed eight defect structures with PBEsol, and then, with r²SCAN+rVV10, the best at each charge that the defect held. A relaxation stops, often at its first step in the second functional, once it is predicted to gain under 4 meV more in the first or 8 meV in the second, and that gain is counted. One that runs out of steps may have up to 50 meV left. The size correction (after Kumagai and Oba) uses a static permittivity of 14.4 to 17.0 by axis, from our DFT code's perturbation theory with r²SCAN. That functional gives this crystal a direct gap of only 0.19 eV, so the permittivity is a rough one, from a coarse k-mesh that avoids the points of high symmetry.", "Only the nearest neighbours are listed, so longer bonds may be left out.", "A shallow level's depth isn't the hybrid's own, since the model takes its mass and permittivity from the study in r²SCAN.", "The remaining notes are on the crystal's structure and ground state.", "The ground state's two gaps alone don't show whether spin–orbit coupling has inverted the bands.", "With spin–orbit coupling a gap in r²SCAN+rVV10 is usually too narrow, unless the bands are inverted, so it needn't be nearer the real one than the gap without."], "caution": "The crystal's structure or ground state is in some doubt; see the notes after the results.", "values": {"host_band_gap_eV": 0.51, "stable_charges": [0, -1], "transition_levels": [{"charges": "0/-1", "above_valence_band_eV": 0.01, "below_conduction_band_eV": 0.5, "kind": "shallow acceptor"}]}, "structure": {"cell": {"a": 8.575, "b": 8.574, "c": 7.418, "beta": 125.18}, "sites": [["Zn", "4a", 0, 0.1393, 0], ["Sn", "4a", 0.025, 0.3851, 0.5], ["Sb", "4a", 0.1249, 0.1114, 0.7507], ["As", "4a", 0.1498, 0.3632, 0.2494]], "relaxed_in": "r²SCAN+rVV10", "starting_structure": "a calculated one from the Open Quantum Materials Database"}, "ground_state": {"method": "r²SCAN+rVV10", "program": "our DFT code", "energy_above_hull_meV_per_atom": 12, "magnetic_order": "none"}, "notes_on_the_results": {"notes": ["VASP then ran HSE06 on two of the defect's structures and on the perfect cell, with the atoms held. Those are the states that were stable in r²SCAN or might become so, and the hybrid hasn't tested any other charge. The valence-band top is the perfect cell's highest level, moved by r²SCAN's step from its k-point to the true top, and the gap of 0.5 eV is HSE06's by our DFT code. These values leave out spin–orbit coupling, which narrows the ground state's gap by 0.11 eV.", "As the Fermi level rises through the gap, the defect's charge goes from 0 to −1. (0/−1) is shallow: no deeper state of its hole was found, and a hydrogen-like model with a calculated band mass of 0.27 free-electron masses binds it by roughly 0.015 eV. No positive state was found to be stable in the gap.", "Counting from the valence-band top, the study from r²SCAN+rVV10's energies, in the same gap, has (0/−1) shallow, about 0.015 eV from the valence-band top by a hydrogen-like model.", "At a charge of −1, it has 2 As at 2.45 Å and 2 Sb at 2.64 Å, where Zn had 2 As at 2.46 Å and 2 Sb at 2.63 Å.", "The remaining notes are on the crystal's structure and ground state.", "In r²SCAN+rVV10, a gap as narrow as this crystal's is often half the real one, or less."], "on_the_method": {"known_error": "Only two deep acceptors' levels were checked, which were 0.06 and 0.13 eV deeper than measured."}}, "run_times": {"this_property": ["Our DFT code, r²SCAN single point, 2 runs (8 atoms): 11 s (45 k-points) and 29 s (180 k-points) on 4 vCPUs (AMD EPYC).", "Our DFT code, r²SCAN single point with band energies (8 atoms, 5×5×5 k-mesh, bands at 194 k-points): 17 s on 16 vCPUs (AMD EPYC).", "Our DFT code, r²SCAN single point with band energies, 2 runs (8 atoms, 5×5×5 k-mesh): 19 s (bands at 5 k-points) and 26 s (bands at 20 k-points) on 4 vCPUs (AMD EPYC).", "Our DFT code, HSE06 single point with band energies, 2 runs (8 atoms, 75 k-points): 2.2 min (bands at 3 k-points) and 3.0 min (bands at 5 k-points) on 16 vCPUs (AMD EPYC).", "Our DFT code, r²SCAN single point with band energies (8 atoms, 75 k-points, bands at 4 k-points): 13 s on 4 vCPUs (AMD EPYC).", "Our DFT code, r²SCAN DFPT permittivity and Born charges with their ground state (8 atoms, 36 k-points): 1.9 min on 16 vCPUs (AMD EPYC).", "Our DFT code, r²SCAN DFPT Γ-point phonons with their ground state (8 atoms, 36 k-points): 28 s on 16 vCPUs (AMD EPYC).", "pydefect, finite-size charge corrections, 8 runs: 2 to 3 s each on 4 vCPUs (AMD EPYC), summing to 17 s.", "Its runs, timed or not, include those on the perfect crystal, and the semilocal search for the defect's structures."]}}